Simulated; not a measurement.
{"formula": "La6Sb2PSe3", "space_group": "C2/m", "property": "Bader charges", "method": {"name": "r²SCAN+rVV10, with Bader's analysis of the density", "program": "our DFT code", "known_error": "In our tests on over 100 crystals, our DFT code's and VASP's mean charges of an element differed by 0.01 e in the median, and by about 0.3 e at most, in perchlorates, where our DFT code's match a calculation with all the electrons."}, "notes": ["A Bader charge is not an oxidation state: in a salt it's usually smaller, and in an alloy it also counts how the atoms share the space.", "Our own script averages the atoms' charges, and gives any maximum of the density on a bond between two like atoms of a non-metal or metalloid to those atoms.", "Electrons between the atoms, as in an electride, count as an atom's unless the density has a maximum there.", "The values leave out spin–orbit coupling."], "values": {"mean_charges_e": {"La": 1.59, "Sb": -1.65, "P": -1.89, "Se": -1.45}, "mean_basin_volumes_Å3": {"La": 23.7, "Sb": 41.6, "P": 33.9, "Se": 34.6}}, "structure": {"cell": {"a": 19.174, "b": 4.403, "c": 8.828, "beta": 102.9}, "sites": [["La", "4i", 0.1603, 0, 0.0733], ["La", "4i", 0.1632, 0, 0.5903], ["La", "4i", 0.4972, 0, 0.2331], ["Sb", "4i", 0.3335, 0, 0.6658], ["P", "2a", 0, 0, 0], ["Se", "2c", 0, 0, 0.5], ["Se", "4i", 0.3311, 0, 0.1646]], "relaxed_in": "r²SCAN+rVV10", "starting_structure": "a calculated one from the Alexandria database"}, "ground_state": {"method": "r²SCAN+rVV10", "program": "our DFT code", "energy_above_hull_meV_per_atom": 25, "magnetic_order": "none"}, "run_times": {"this_property": ["Our DFT code, r²SCAN+rVV10 single point with Bader charges (12 atoms, 288 k-points): 28 s on 16 vCPUs (AMD EPYC)."]}}